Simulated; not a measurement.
{"formula": "K2MoBr4Cl2", "space_group": "C2/m", "property": "Bader charges", "method": {"name": "r²SCAN+U+rVV10 (U = 2.7 eV on Mo), with Bader's analysis of the density", "program": "our DFT code", "known_error": "In our tests on over 100 crystals, our DFT code's and VASP's mean charges of an element differed by 0.01 e in the median, and by about 0.3 e at most, in perchlorates, where our DFT code's match a calculation with all the electrons."}, "notes": ["A Bader charge is not an oxidation state: in a salt it's usually smaller, and in an alloy it also counts how the atoms share the space.", "Our own script averages the atoms' charges, and gives any maximum of the density on a bond between two like atoms of a non-metal or metalloid to those atoms.", "The remaining notes are on the crystal's structure and ground state.", "r²SCAN+U+rVV10 can choose the wrong magnetic order, or give one to a crystal that really has none."], "caution": "The crystal's structure or ground state is in some doubt; see the notes after the results.", "values": {"mean_charges_e": {"K": 0.87, "Mo": 1.82, "Br": -0.59, "Cl": -0.62}, "mean_basin_volumes_Å3": {"K": 22.0, "Mo": 13.1, "Br": 35.9, "Cl": 30.0}}, "structure": {"cell": {"a": 12.006, "b": 7.332, "c": 7.512, "beta": 127.92}, "sites": [["K", "4i", 0.2484, 0, 0.7237], ["Mo", "2a", 0, 0, 0], ["Br", "8j", 0.032, 0.2456, 0.7915], ["Cl", "4i", 0.2466, 0, 0.2967]], "relaxed_in": "r²SCAN+U+rVV10 (U = 2.7 eV on Mo)", "starting_structure": "a calculated one from the Alexandria database"}, "ground_state": {"method": "r²SCAN+U+rVV10", "program": "our DFT code", "energy_above_hull_meV_per_atom": 15, "magnetic_order": "antiferromagnetic"}, "notes_on_the_results": {"notes": ["The remaining notes are on the crystal's structure and ground state.", "The gap in r²SCAN+U+rVV10 may be too narrow, but a U on Mo or W can also open a gap in a crystal that is really a metal."]}, "run_times": {"this_property": ["Our DFT code, r²SCAN+U+rVV10 single point with Bader charges (18 atoms, 72 k-points, spin-polarised): 41 s on 16 vCPUs (Intel Xeon)."]}}